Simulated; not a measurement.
{"material": "amorphous Ge₀.₇Si₀.₃O₂ on Ge₇Sn", "family": "amorphous insulators on silicon, germanium and other cubic channels", "design": {"channel": "Ge7Sn", "host": "Ge", "guest": "Si", "share": 0.3, "nitrogen": 0}, "what": "one cell of amorphous Ge₀.₇Si₀.₃O₂", "formula": "Ge26O74Si11", "method": "Quenched from the melt with the learned potential PET-MAD, which also gave the vibrations, and relaxed with its cell in r²SCAN (our DFT code). The gap with vibrations is from one snapshot, so its difference from the gap at rest is noisy. A gap is at Γ. It passes over one filled level for every 20 anions, and up to as many empty ones that are spread over fewer than ten atoms. The optical permittivity is from r²SCAN in VASP.", "check_against_measurements": {"summary": "This method failed its check, against internal photoemission from one group on 12 channels and photoemission from seven groups on silicon. Between channels, a change in the insulator's conduction edge over the channel's valence edge was 0.68 eV off (root mean square), where 0.5 was allowed and predicting no change gives 0.70. A change of insulator was 0.69 eV off for electrons, against 0.64, and 0.87 for holes, against 0.92. Without silica, both were about twice as far off as predicting no change. Against internal photoemission, the conduction edges of insulators other than silica lay 0.5 eV too low on silicon, on average, and 0.5 eV too high on germanium. Barriers for holes were 0.7 eV too high on average, and Al₂O₃'s and HfO₂'s on silicon 0.9 to 2.3 eV too high. Nine of the alloy channels weren't compared, SiGe among them. The channel's gap, which the barrier for electrons subtracts, is unchecked, as are the density, the permittivity and the bonds.", "properties": {}}, "caveats": ["By our own rule, a cell is partly crystallised if its cations' strongest Bragg peak is over half a perfect crystal's. Glassy ones have 0.15 to 0.4 of it, and some lie between.", "The hybrid's gaps of these glasses can miss those of real films by about 2 eV either way. Silica's is 9.9 eV against a measured 8.9 (Afanas'ev and Stesmans, 2000)."], "quench_ps": 13.8, "partly_crystallised": false, "density_g_cm3": 3.114, "optical_permittivity_zz": 2.393, "gap_ev": {"r2scan": 3.716, "hse06": 4.936, "dielectric_dependent_pbe0": 7.534, "dielectric_dependent_pbe0_with_vibrations": 7.436}, "cations": {"Ge": {"anions_around": 4.038, "median_bond_angstrom": 1.747}, "Si": {"anions_around": 4.0, "median_bond_angstrom": 1.621}}, "largest_force_left_ev_angstrom": 0.045, "structure_from_learned_potential": {"lattice_angstrom": [[12.202, 0.0, 0.0], [0.0, 12.202, 0.0], [0.0, 0.0, 12.202]], "sites_fractional": [["O", 0.6567, 0.3968, 0.3389], ["O", 0.0032, 0.6777, 0.3111], ["O", 0.7556, 0.4334, 0.8155], ["Ge", 0.7185, 0.2773, 0.2795], ["O", 0.0801, 0.0706, 0.9212], ["Si", 0.1911, 0.0, 0.9477], ["Ge", 0.8283, 0.9125, 0.7115], ["O", 0.5807, 0.5883, 0.2308], ["O", 0.1645, 0.1984, 0.0767], ["O", 0.0078, 0.194, 0.4946], ["O", 0.5384, 0.105, 0.8375], ["O", 0.7229, 0.9941, 0.7605], ["O", 0.2702, 0.2956, 0.2243], ["O", 0.8101, 0.6789, 0.4527], ["O", 0.5341, 0.1296, 0.5949], ["Si", 0.5198, 0.482, 0.971], ["Ge", 0.643, 0.0181, 0.8782], ["Si", 0.1574, 0.915, 0.3828], ["O", 0.9541, 0.4698, 0.6957], ["Si", 0.672, 0.3377, 0.8493], ["O", 0.4502, 0.5628, 0.8912], ["Ge", 0.5406, 0.1917, 0.4637], ["Ge", 0.6609, 0.6186, 0.1178], ["Ge", 0.6394, 0.7859, 0.9477], ["O", 0.4815, 0.6056, 0.6666], ["O", 0.8536, 0.247, 0.3282], ["O", 0.1968, 0.883, 0.8835], ["O", 0.7317, 0.2573, 0.935], ["Ge", 0.95, 0.7341, 0.831], ["O", 0.4434, 0.4644, 0.0791], ["O", 0.9878, 0.8036, 0.4988], ["O", 0.4136, 0.7261, 0.4993], ["Ge", 0.9524, 0.6747, 0.4434], ["O", 0.2453, 0.0113, 0.3348], ["O", 0.8754, 0.1662, 0.1012], ["O", 0.3909, 0.2366, 0.7501], ["Si", 0.1627, 0.6719, 0.7091], ["O", 0.5902, 0.7365, 0.0716], ["Ge", 0.8292, 0.5251, 0.7387], ["O", 0.6227, 0.7023, 0.831], ["O", 0.1027, 0.3626, 0.5872], ["Ge", 0.3051, 0.2202, 0.1084], ["O", 0.332, 0.9572, 0.5442], ["O", 0.8468, 0.6358, 0.8264], ["O", 0.3433, 0.6239, 0.2233], ["Si", 0.5411, 0.4258, 0.4], ["Ge", 0.7383, 0.1777, 0.0555], ["Ge", 0.4497, 0.5297, 0.2066], ["Ge", 0.5264, 0.1905, 0.7234], ["O", 0.1028, 0.9803, 0.4836], ["O", 0.1984, 0.9681, 0.0794], ["O", 0.7081, 0.0489, 0.0004], ["Si", 0.511, 0.6458, 0.543], ["O", 0.9826, 0.3042, 0.9751], ["Ge", 0.9476, 0.1509, 0.3702], ["Ge", 0.3172, 0.209, 0.8685], ["O", 0.1394, 0.3341, 0.3867], ["O", 0.9155, 0.8719, 0.8157], ["O", 0.7783, 0.8124, 0.9736], ["O", 0.7519, 0.575, 0.6294], ["O", 0.7974, 0.3637, 0.1584], ["O", 0.6189, 0.7222, 0.5425], ["O", 0.5547, 0.3756, 0.9013], ["O", 0.2977, 0.0704, 0.9076], ["Ge", 0.1273, 0.2811, 0.2542], ["Ge", 0.9198, 0.3055, 0.1133], ["O", 0.4425, 0.4332, 0.3093], ["O", 0.1582, 0.5533, 0.652], ["O", 0.6388, 0.5273, 0.0107], ["O", 0.3735, 0.2644, 0.9917], ["O", 0.903, 0.993, 0.6199], ["Si", 0.0418, 0.7721, 0.2261], ["O", 0.1461, 0.7252, 0.1588], ["Ge", 0.2882, 0.7344, 0.1538], ["Si", 0.7445, 0.6933, 0.5685], ["O", 0.5363, 0.5406, 0.4677], ["O", 0.802, 0.6373, 0.1275], ["O", 0.9388, 0.8134, 0.1549], ["O", 0.5073, 0.3296, 0.486], ["O", 0.2122, 0.6606, 0.832], ["O", 0.3698, 0.0989, 0.1577], ["O", 0.3415, 0.8557, 0.2145], ["Si", 0.1202, 0.2658, 0.4982], ["O", 0.6364, 0.2804, 0.7334], ["O", 0.0791, 0.8869, 0.2833], ["Ge", 0.307, 0.813, 0.5321], ["O", 0.9865, 0.7148, 0.9685], ["Ge", 0.4892, 0.6619, 0.7968], ["O", 0.0324, 0.3611, 0.1844], ["O", 0.8991, 0.0163, 0.3925], ["O", 0.6546, 0.1794, 0.3831], ["O", 0.2332, 0.7635, 0.6428], ["O", 0.4032, 0.7773, 0.8081], ["Ge", 0.2848, 0.7695, 0.889], ["Ge", 0.0897, 0.2141, 0.9519], ["Si", 0.0527, 0.4845, 0.607], ["Ge", 0.962, 0.9452, 0.5008], ["O", 0.2227, 0.8057, 0.4163], ["Ge", 0.8722, 0.7399, 0.0541], ["O", 0.1842, 0.2647, 0.8544], ["O", 0.2257, 0.1803, 0.5198], ["O", 0.3313, 0.7369, 0.019], ["O", 0.6534, 0.2047, 0.1682], ["O", 0.0609, 0.1522, 0.2777], ["O", 0.7918, 0.7937, 0.6408], ["Ge", 0.2914, 0.9854, 0.1865], ["O", 0.426, 0.1241, 0.4027], ["O", 0.037, 0.7126, 0.7207], ["Ge", 0.3091, 0.0774, 0.4655], ["O", 0.5683, 0.9028, 0.9151], ["O", 0.0054, 0.5556, 0.5027]]}, "structure_after_r2scan": {"lattice_angstrom": [[12.178, 0.481, 0.315], [0.481, 12.198, 0.15], [0.315, 0.15, 12.167]], "sites_fractional": [["O", 0.6408, 0.3835, 0.3411], ["O", 0.0361, 0.6787, 0.3143], ["O", 0.7562, 0.4244, 0.7983], ["Ge", 0.7121, 0.2692, 0.2763], ["O", 0.0773, 0.0864, 0.9143], ["Si", 0.1912, 0.0117, 0.9378], ["Ge", 0.8134, 0.9027, 0.7095], ["O", 0.5769, 0.5749, 0.2391], ["O", 0.1562, 0.2071, 0.0674], ["O", 0.0015, 0.2047, 0.4981], ["O", 0.5346, 0.1183, 0.8481], ["O", 0.7021, 0.9853, 0.7618], ["O", 0.2548, 0.305, 0.2113], ["O", 0.8314, 0.6812, 0.4447], ["O", 0.5463, 0.1198, 0.5995], ["Si", 0.5316, 0.4857, 0.9762], ["Ge", 0.6359, 0.0202, 0.8893], ["Si", 0.1618, 0.9143, 0.3772], ["O", 0.9685, 0.4681, 0.7053], ["Si", 0.6758, 0.3324, 0.8395], ["O", 0.4655, 0.5784, 0.9018], ["Ge", 0.5392, 0.1774, 0.4647], ["Ge", 0.6615, 0.6067, 0.126], ["Ge", 0.6317, 0.7916, 0.968], ["O", 0.5185, 0.6061, 0.6783], ["O", 0.8478, 0.2475, 0.3258], ["O", 0.1964, 0.896, 0.8735], ["O", 0.7391, 0.2505, 0.925], ["Ge", 0.9376, 0.7184, 0.8433], ["O", 0.4535, 0.4616, 0.0857], ["O", 0.9945, 0.8026, 0.5046], ["O", 0.4175, 0.7169, 0.5136], ["Ge", 0.9738, 0.6766, 0.4453], ["O", 0.2485, 0.0087, 0.3289], ["O", 0.8811, 0.1695, 0.0945], ["O", 0.3923, 0.2468, 0.7396], ["Si", 0.1643, 0.6654, 0.7171], ["O", 0.579, 0.726, 0.0842], ["Ge", 0.8358, 0.5217, 0.7408], ["O", 0.6276, 0.7239, 0.8415], ["O", 0.1165, 0.3584, 0.5877], ["Ge", 0.2939, 0.2278, 0.0961], ["O", 0.3265, 0.9488, 0.5427], ["O", 0.8409, 0.6215, 0.8388], ["O", 0.3405, 0.6295, 0.2161], ["Si", 0.5259, 0.4158, 0.409], ["Ge", 0.7455, 0.1721, 0.0485], ["Ge", 0.4479, 0.5272, 0.2124], ["Ge", 0.531, 0.1915, 0.722], ["O", 0.1022, 0.9785, 0.4812], ["O", 0.1999, 0.9774, 0.0698], ["O", 0.7189, 0.0454, 0.9962], ["Si", 0.5228, 0.6364, 0.5476], ["O", 0.9707, 0.3219, 0.9708], ["Ge", 0.948, 0.1564, 0.3768], ["Ge", 0.3124, 0.2183, 0.8572], ["O", 0.1222, 0.3416, 0.382], ["O", 0.8881, 0.8536, 0.8193], ["O", 0.7676, 0.8117, 0.9993], ["O", 0.7718, 0.5802, 0.6273], ["O", 0.7798, 0.3668, 0.1596], ["O", 0.6282, 0.7057, 0.5179], ["O", 0.5613, 0.3805, 0.901], ["O", 0.2965, 0.0786, 0.894], ["Ge", 0.1135, 0.2896, 0.2511], ["Ge", 0.9075, 0.3115, 0.1102], ["O", 0.4266, 0.4396, 0.3234], ["O", 0.1716, 0.5438, 0.666], ["O", 0.6496, 0.5222, 0.0143], ["O", 0.3628, 0.2731, 0.9776], ["O", 0.8986, 0.9855, 0.6295], ["Si", 0.0501, 0.7772, 0.224], ["O", 0.1512, 0.7409, 0.1384], ["Ge", 0.2941, 0.7425, 0.1393], ["Si", 0.7526, 0.6933, 0.5565], ["O", 0.5309, 0.5234, 0.4829], ["O", 0.7986, 0.6302, 0.145], ["O", 0.9334, 0.808, 0.1691], ["O", 0.4907, 0.3144, 0.4891], ["O", 0.2184, 0.6656, 0.8361], ["O", 0.3633, 0.1039, 0.1465], ["O", 0.3444, 0.8577, 0.2005], ["Si", 0.1154, 0.2677, 0.4938], ["O", 0.6388, 0.2761, 0.7281], ["O", 0.0838, 0.8895, 0.281], ["Ge", 0.3038, 0.8071, 0.5339], ["O", 0.9759, 0.7018, 0.9792], ["Ge", 0.5055, 0.6734, 0.802], ["O", 0.0123, 0.3663, 0.1815], ["O", 0.9014, 0.0246, 0.4018], ["O", 0.6549, 0.1659, 0.3789], ["O", 0.2194, 0.7596, 0.6406], ["O", 0.4037, 0.7829, 0.7895], ["Ge", 0.2857, 0.7773, 0.8776], ["Ge", 0.0824, 0.2278, 0.9444], ["Si", 0.0704, 0.4829, 0.6164], ["Ge", 0.9639, 0.945, 0.5066], ["O", 0.2324, 0.8033, 0.4128], ["Ge", 0.8659, 0.7359, 0.0751], ["O", 0.177, 0.2788, 0.8446], ["O", 0.2216, 0.1754, 0.5054], ["O", 0.3426, 0.7513, 0.0041], ["O", 0.657, 0.2, 0.1642], ["O", 0.0637, 0.1572, 0.2804], ["O", 0.7754, 0.8002, 0.6254], ["Ge", 0.291, 0.9903, 0.1735], ["O", 0.434, 0.1068, 0.4061], ["O", 0.0338, 0.6994, 0.7344], ["Ge", 0.3092, 0.0672, 0.457], ["O", 0.5584, 0.9166, 0.9464], ["O", 0.0291, 0.5598, 0.5123]]}, "run_times": ["r²SCAN and HSE06 on the channel's crystal in our DFT code (8 atoms): 55 s on 16 vCPUs (Intel Xeon).", "melt, quench and vibrations of the glass with PET-MAD, 6 runs (111 atoms): 1,515 to 1,641 s each on 4 vCPUs (AMD EPYC).", "r²SCAN relaxation of the glass in our DFT code, 6 runs (111 atoms): 100 to 684 s each on 16 vCPUs (AMD EPYC).", "levels of the glass in our DFT code, once with HSE06 and twice with dielectric-dependent PBE0, 6 runs (111 atoms): 326 to 715 s each on 16 vCPUs (AMD EPYC, Intel Xeon).", "melt and quench of the insulator on the channel with PET-MAD, 10 runs (254 atoms): 689 to 1,844 s each on 16 vCPUs (AMD EPYC, Intel Xeon).", "r²SCAN relaxation of the stack in our DFT code, 10 runs (254 atoms): 304 to 1,324 s each on 16 vCPUs (AMD EPYC, Intel Xeon)."]}